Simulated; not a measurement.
{"fragment": "N", "formula": "N", "covered_by": "PF3*, 4 in the cell, or 3.6 a nm²", "face": "Mo(110)", "about": "Part of a network of reactions for the thermal atomic layer deposition of Mo on itself. The slab was cut from the crystal at rev-vdW-DF2's lattice (a = 3.149 Å), and is 6.7 Å thick, with its lowest 50% of atoms held. In rev-vdW-DF2's tests of this slab with Cl, CO and an adatom, a finer k-mesh than the energies' moved an energy of adsorption by up to 0.03 eV (1.5%), a wider cell (where the site was the same) by 0.02 eV (0.8%), and more held layers by 0.02 eV (0.9%), where the percentages are of those energies' mean size. ", "method": "Plane-wave PAW DFT in our DFT code. rev-vdW-DF2 made the structures and vibrations, from starts that learned potentials proposed, and r²SCAN+rVV10, optB88-vdW and RPBE are single points on those structures. optB88-vdW is close kin to rev-vdW-DF2, so their agreement shows little. RPBE has no dispersion, so it binds large fragments too weakly, to the slab and to each other. A star marks what is adsorbed. Energies are electronic, with no zero-point energy unless they say so. PET-MAD ran with D3 dispersion. The slab is Mo64, with its lowest 32 atoms held, in a cell of 1.12 nm² by 22.5 Å, with a dipole correction. Its k-mesh is 2×2 shifted for structures and 3×3 for energies, which are extrapolated from a Gaussian smearing of 0.2 eV. Each energy had a search for lower electronic states. rev-vdW-DF2's also tested for a magnet, and the other methods have spin only where it found one. In a bond or a structure the slab's atoms are marked (s) and the layer's (l), and z is from the slab's highest atom under the layer alone. Atoms count as bonded within 1.22 times the sum of their covalent radii plus 0.1 Å, and hollows of different stacking aren't told apart. Wavenumbers are with the slab held still, so by the reduced mass the stretch of a bond to one of its atoms is too low, by up to about half where that atom is much the lighter. The layer is held still too, so the stretch of a heavy atom's bond to one of its light atoms can be several times too low. The layer's copies are spectators, and whatever the equation names is added to them. Every structure has that same count, which stay whole on the slab but are arranged anew, and its energy is taken against the layer alone, as its own search arranged it, which needn't be the lowest way. What is added can squeeze the spectators into the rest of a small cell, which can cost more than on a wide face at this coverage. Only a metal atom that is added, bare or in a complex, may bond to spectators, and not if one of its ligands is their like. Any other bond to one counts as another species, and so as another step. Whether such a layer would form, or last at a process's temperature, isn't tested here.", "the_layer_alone_in_rev-vdW-DF2": {"copies_by_their_bonds": {"P to 2 Mo": 4}}, "known_errors": ["Against 9 binding energies of H, O and small molecules on Ru, Rh and Ir, derived from measurements, the mean absolute error was 0.33 eV (29% of the mean size) in rev-vdW-DF2, 0.49 (43%) in r²SCAN+rVV10, 0.33 (29%) in optB88-vdW and 0.29 (25%) in RPBE. In rev-vdW-DF2, all of them were too strong. RPBE's error is mostly that of NH₃ and two alkanes, which it binds too weakly or not at all. In rev-vdW-DF2, 7 differences between them of over 0.2 eV (0.61 on average) were 25% off, and 100% had the right sign. So rev-vdW-DF2 missed our pass mark (0.2 eV and 25%, with differences under 50% off and 85% right in sign). Trends between faces are barely tested. No measured case had a halogen, a precursor or a large ligand, or was on Mo or a compound.", "That check is of clean faces. Among spectators only two values were checked, water's binding among O on Ru and CO's barrier to burning among O on Rh (with 0.44 of a layer, against the measured 0.5), and the mean absolute error was 0.18 eV (20% of the mean size) in rev-vdW-DF2, 0.33 (37%) in r²SCAN+rVV10, 0.18 (21%) in optB88-vdW and 0.27 (30%) in RPBE. These are too few for a pass.", "A lower arrangement may exist. A fragment that is no step's reactant has seldom had such a start.", "Of 161 random states and tops on covered faces, a search twice as long from another seed found one lower by over 0.1 eV for 29 (18%), by 1.12 eV at most, and only a higher one for 25. It found one for 1 of the 2 that had none.", "In 14 random cases with no spin in the narrower cells, VASP's r²SCAN+rVV10 gave the saddles' heights over their two ends within 0.008 eV of this program's on average (1.0% of their mean size), and 0.04 eV at worst."], "search": "The learned potential PET-MAD relaxed 72 starts, and then 32 changes to the lowest. Some were set aside, as a spectator broke up (8 starts). Another learned potential relaxed the lowest again. DFT relaxed 5 of the proposed structures.", "reaction": "NH3(g) → N* + 1.5 H2(g)", "its_energy_eV": {"covered": {"rev-vdW-DF2": -0.94, "r²SCAN+rVV10": -0.89, "optB88-vdW": -1.01, "RPBE": -0.71, "range": "0.30 eV, 34% of their mean size (0.12 eV without RPBE)", "signs": "agree"}, "clean": {"rev-vdW-DF2": -0.95, "r²SCAN+rVV10": -0.95, "optB88-vdW": -1.01, "RPBE": -0.59}}, "rise_from_the_clean_face_eV": {"rev-vdW-DF2": 0.0, "r²SCAN+rVV10": 0.06, "optB88-vdW": 0.0, "RPBE": -0.12, "range": "0.18 eV, of values near zero (0.06 eV without RPBE)", "signs": "differ, but only by RPBE's"}, "in_rev-vdW-DF2": {"bonded": "N to 3 Mo", "bonded_on_the_clean_face": "N to 3 Mo", "bonds_to_the_slab_Å": {"N1–Mo(s)": [1.94, 1.95, 2.12]}, "bader_charge_e": -1.19, "work_function_eV": {"the_layer_alone": 5.43, "with_it": 5.63}, "wavenumbers_cm-1": "240 474 561", "to_the_nearest_spectators_Å": ["N1–P(l) 4.04", "N1–F(l) 4.24", "N1–P(l) 4.25"], "structure_Å": "N1 0.00 0.00 1.10; Mo(s) 1.30 0.96 0.02; Mo(s) -0.49 -1.55 0.02; Mo(s) -1.48 1.04 -0.02; P(l) -3.54 -1.53 2.30; F(l) 0.34 3.98 2.51; P(l) 3.86 1.27 2.34"}, "run_times": ["a search for a fragment's layers with the learned potential PET-MAD (100 atoms): 1,724 s on 16 vCPUs (AMD EPYC).", "anneals by molecular dynamics, and relaxations with a learned potential, and not DFT (80 atoms): 136 s on one shared H100.", "relaxations with a learned potential, and not DFT, 2 runs (80 to 81 atoms): 2 to 3 s each on one shared H100.", "rev-vdW-DF2 relaxation of a slab in our DFT code, 9 runs (80 to 81 atoms): 113 to 499 s each on 16 vCPUs (AMD EPYC, Intel Xeon).", "rev-vdW-DF2 single point on a slab in our DFT code, with a search for lower electronic states, 3 runs (80 to 81 atoms): 33 to 511 s each on 16 vCPUs (AMD EPYC, Intel Xeon).", "a search for a fragment's poses with the learned potential PET-MAD (65 atoms): 31 s on 16 vCPUs (AMD EPYC).", "a search for a fragment's poses among spectators with the learned potential PET-MAD (81 atoms): 440 s on 16 vCPUs (AMD EPYC).", "r²SCAN+rVV10 single point on a slab in our DFT code, with a search for lower electronic states, 2 runs (80 to 81 atoms): 112 to 118 s each on 16 vCPUs (AMD EPYC).", "optB88-vdW single point on a slab in our DFT code, with a search for lower electronic states, 2 runs (80 to 81 atoms): 39 to 80 s each on 16 vCPUs (AMD EPYC, Intel Xeon).", "RPBE single point on a slab in our DFT code, with a search for lower electronic states, 2 runs (80 to 81 atoms): 34 to 46 s each on 16 vCPUs (AMD EPYC).", "rev-vdW-DF2 force constants of an adsorbate by finite differences in our DFT code (81 atoms): 226 s on 16 vCPUs (Intel Xeon)."]}